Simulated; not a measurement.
{"step": "ScCp2Cl* + AlH(CH3)2* → ScCp2* + AlH(CH3)2Cl*", "abbreviations": {"Cp": "cyclopentadienyl, C5H5"}, "face": "Al₃Sc(111)", "about": "Part of a network of reactions for the thermal atomic layer deposition of Al3Sc on itself. The slab was cut from the crystal at rev-vdW-DF2's lattice (a = 4.094 Å), and is 7.3 Å thick, with its lowest 50% of atoms held and Al and Sc outermost. In rev-vdW-DF2 it had the lowest surface energy of 9 endings of 5 low-index faces that aren't polar, each in its smallest cell, at chemical potentials midway between those of the film's equilibria with its two neighbouring solids. In rev-vdW-DF2's tests of this slab with Cl, CO and an adatom, a finer k-mesh than the energies' moved an energy of adsorption by up to 0.03 eV (2.3%), a wider cell (where the site was the same) by 0.04 eV (2.8%), and more held layers by 0.11 eV (7.6%), where the percentages are of those energies' mean size.", "method": "Plane-wave PAW DFT in our DFT code. rev-vdW-DF2 made the structures and vibrations, from starts that learned potentials proposed, and r²SCAN+rVV10, optB88-vdW and RPBE are single points on those structures. optB88-vdW is close kin to rev-vdW-DF2, so their agreement shows little, and RPBE has no dispersion, so it binds large fragments too weakly. A star marks what is adsorbed. Each fragment is alone in its cell on a clean face, where a film that grows is crowded and rough. Energies are electronic, with no zero-point energy unless they say so. The slab is Al84Sc28, with its lowest 56 atoms held, in a cell of 2.03 nm² by 27.5 Å, with a dipole correction. Its k-mesh is 2×2 shifted for structures and 2×2 shifted for energies, which are extrapolated from a Gaussian smearing of 0.2 eV. Each energy had a search for lower electronic states. rev-vdW-DF2's also tested for a magnet, and the other methods have spin only where it found one. Wavenumbers are with the slab held still, so by the reduced mass the stretch of a bond to one of its atoms is too low, by up to about half where that atom is much the lighter. Reactants and products are each at their lowest found, and apart, from runs that aren't among those timed here. For a metal complex that any cycle doses, a whole silane, H2, O2, O3 and N2O, that is only among the forms in which it lands from the gas. Atoms count as bonded within 1.22 times the sum of their covalent radii plus 0.1 Å, and hollows of different stacking aren't told apart.", "search": "The learned potential PET-MAD began 36 scans and 80 guesses with the bonds half made, and refined the lowest, which it also tried at 24 other places. Another learned potential climbed from 32 copies of the lowest tops. DFT tried 4 of the lowest paths, and a lower one may exist. Moves between sites and conformers are taken to be faster than the step. One calculator jumped between all these structures, which is the likely cause of any warning on its trajectory's energy.", "known_errors": ["Against 15 barriers of small molecules on Ru, Rh, Ir and NiAl, derived from measurements (three are those of functionals that match molecular beams, one of them RPBE), the mean absolute error was 0.41 eV (46% of the mean size) in rev-vdW-DF2, 0.50 (55%) in r²SCAN+rVV10, 0.35 (39%) in optB88-vdW and 0.16 (18%) in RPBE. On average rev-vdW-DF2 put the 7 from the gas 0.56 eV (77%) too low, the 5 splittings on the surface 0.29 eV (31%) too low and the 3 recombinations 0.28 eV (22%) too high. In rev-vdW-DF2, 29 differences between them of over 0.2 eV (0.87 on average) were 58% off, and 86% had the right sign. So rev-vdW-DF2 missed our pass mark (0.2 eV and 25%, with differences under 50% off and 85% right in sign). RPBE met it. Trends between faces are barely tested. No measured case had a halogen, a precursor or a large ligand, or was on Mo or a silicide.", "In all 26 whole reactions that were checked against tabulated enthalpies (of metal halides, carbonyls and RuO₄), all four methods put the way from the gaseous precursor to the film too far uphill, by a mean 1.6 to 1.9 eV a molecule (47% to 57% of the mean size). Their spread doesn't show this error, and how it's shared among the steps is unknown.", "A random 162 steps were searched again on PET-MAD alone, about three times as hard and from another seed. In rev-vdW-DF2 its top was over 0.1 eV lower (about 14% of a typical barrier) in 24, and that much higher in 11. Only 10 of the lower ones were converged saddles that lead to the products, and those were at most 0.5 eV lower.", "As a test of the program alone, VASP made r²SCAN+rVV10 single points on the same structures for 1099 steps of smaller fragments without spin. Its barriers differed from our DFT code's by a mean 0.004 eV (0.6% of their mean size), and by at most 0.03."], "outcome": "On the lowest proposed path DFT couldn't converge this step's saddle, so the barrier is only an estimate, which may be too high or too low. The top is no stationary point: DFT relaxed it with its reacting coordinates held where PET-MAD's path was highest, and with springs on any other bond within the adsorbate that was about to part. Its distances from the slab were held too, as a first relaxation slid away from that point or was otherwise unsound. ", "reaction_energy_eV": {"rev-vdW-DF2": 0.09, "r²SCAN+rVV10": 0.15, "optB88-vdW": 0.12, "RPBE": 0.45, "range": "0.36 eV, 178% of their mean size (0.06 eV without RPBE)", "signs": "agree"}, "in_rev-vdW-DF2": {"apart": {"ScCp2Cl*": "Cl to 1 Sc", "AlH(CH3)2*": "Al to 2 Al and 1 Sc; C to 1 Sc; H to 1 Al and 1 Sc", "AlH(CH3)2Cl*": "Al to 1 Sc; Cl to 1 Sc; H to 1 Al and 1 Sc", "ScCp2*": "Sc to 3 Al and 1 Sc; C to 1 Sc (×5)"}, "at_the_top": {"bonds_to_the_slab_Å": {"Sc1–Al(s)": [3.16, 3.3], "C12–Sc(s)": [2.77], "H13–Sc(s)": [2.15], "Cl22–Sc(s)": [2.57], "Al23–Al(s)": [2.64, 3.16], "Al23–Sc(s)": [3.29], "H32–Al(s)": [1.8]}, "own_bonds_Å": {"Sc1–C2": 2.6, "Sc1–C4": 2.56, "C2–C4": 1.43, "Sc1–C6": 2.51, "C4–C6": 1.41, "Sc1–C8": 2.49, "C6–C8": 1.42, "Sc1–C10": 2.56, "C2–C10": 1.41, "C8–C10": 1.42, "Sc1–C12": 2.58, "Sc1–C14": 2.55, "C12–C14": 1.42, "Sc1–C16": 2.52, "C14–C16": 1.41, "Sc1–C18": 2.5, "C16–C18": 1.42, "Sc1–C20": 2.55, "C12–C20": 1.42, "C18–C20": 1.41, "Sc1–Cl22": 2.72, "Al23–C24": 1.99, "Al23–C28": 1.97, "Al23–H32": 1.9}, "bader_charge_e": -0.96, "bader_charges_e": {"Sc1": 1.62, "C2": -0.2, "C4": -0.17, "C6": -0.12, "C8": -0.15, "C10": -0.12, "C12": -0.24, "C14": -0.14, "C16": -0.12, "C18": -0.14, "C20": -0.14, "Cl22": -0.76, "Al23": 1.78, "C24": -0.71, "C28": -0.69}, "work_function_eV": {"clean": 4.43, "with_it": 4.07}, "d_band_centre_of_the_bonded_atoms_when_clean_eV": 1.96, "largest_move_of_a_slab_atom_Å": 0.21, "wavenumbers_cm-1": "27i 28 43 49 59 61 68 71 93 95 97 104 118 122 129 135 149 160 184 190 201 218 220 234 267 304 315 452 546 584 585 589 590 596 605 643 647 667 696 753 761 772 791 811 820 824 831 832 844 853 878 893 926 976 1001 1029 1040 1047 1059 1063 1076 1095 1129 1135 1157 1162 1224 1259 1345 1352 1362 1370 1389 1390 1393 1400 1417 1420 1425 1436 2862 2910 2913 2940 2985 2988 2997 3002 3095 3112 3129 3130 3135 3145 3153 3158", "structure_Å": "Sc1 0.00 0.00 2.73; C2 1.70 -1.96 2.63; H3 2.33 -2.31 1.80; C4 0.46 -2.49 3.09; H5 -0.14 -3.26 2.61; C6 0.20 -1.91 4.34; H7 -0.66 -2.14 4.97; C8 1.24 -0.99 4.64; H9 1.33 -0.37 5.54; C10 2.18 -1.03 3.58; H11 3.10 -0.46 3.51; C12 -2.40 0.92 2.65; H13 -3.27 1.02 1.96; C14 -2.36 -0.04 3.69; H15 -2.93 -0.97 3.72; C16 -1.50 0.46 4.70; H17 -1.27 -0.02 5.64; C18 -0.98 1.71 4.27; H19 -0.27 2.33 4.81; C20 -1.55 2.01 3.01; H21 -1.38 2.92 2.44; Cl22 1.79 2.03 2.45; Al23 4.54 3.50 2.31; C24 4.14 5.22 3.21; H25 4.68 6.08 2.77; H26 3.06 5.46 3.18; H27 4.44 5.13 4.27; C28 5.18 2.02 3.46; H29 4.50 1.91 4.32; H30 5.26 1.05 2.95; H31 6.18 2.27 3.86; H32 6.06 3.86 1.23; Al(s) -0.70 -1.58 -0.07; Al(s) -0.12 1.22 -0.19; Sc(s) -2.81 0.34 -0.03; Sc(s) 2.57 2.20 0.01; Al(s) 3.14 5.06 -0.05; Al(s) 5.30 3.03 -0.18"}}, "notes": ["ScCp2Cl* is taken as it lands from the gas, with no full bond from its Sc to the slab. A form with one may be much lower, and may be the one in which it lands on another face.", "Whatever has over nine atoms other than H is in a wider cell than the rest. Each energy is taken against its own cell's clean slab.", "Past the top further bonds part, to give ScCp2* + Al(CH3)2Cl* + H*, so the path doesn't end at the equation's products, and any backward rate follows only from detailed balance."], "run_times": ["a search for a fragment's poses with the learned potential PET-MAD (134 atoms): 1,449 s on 16 vCPUs (Intel Xeon).", "a search for a step's saddles with the learned potential PET-MAD (144 atoms): 7,421 s on 16 vCPUs (AMD EPYC).", "rev-vdW-DF2 search for a saddle and its ends in our DFT code, with the learned potential PET-MAD choosing the steps, 2 runs (144 atoms): 4,859 to 14,720 s each on 16 vCPUs (AMD EPYC, Intel Xeon).", "rev-vdW-DF2 relaxation of a slab in our DFT code (112 atoms): 53 s on 16 vCPUs (AMD EPYC).", "rev-vdW-DF2 single point on a slab in our DFT code, with a search for lower electronic states, 3 runs (112 to 144 atoms): 47 to 405 s each on 16 vCPUs (AMD EPYC, Intel Xeon).", "r²SCAN+rVV10 single point on a slab in our DFT code, with a search for lower electronic states, 2 runs (112 to 144 atoms): 153 to 351 s each on 16 vCPUs (AMD EPYC, Intel Xeon).", "optB88-vdW single point on a slab in our DFT code, with a search for lower electronic states, 2 runs (112 to 144 atoms): 37 to 63 s each on 16 vCPUs (AMD EPYC).", "RPBE single point on a slab in our DFT code, with a search for lower electronic states, 2 runs (112 to 144 atoms): 33 to 37 s each on 16 vCPUs (AMD EPYC).", "searches for saddles and their ends with a learned potential, and not DFT (144 atoms): 23 s on one shared H100.", "rev-vdW-DF2 relaxation of a held top in our DFT code, with the learned potential PET-MAD choosing the steps, 2 runs (144 atoms): 123 to 209 s each on 16 vCPUs (AMD EPYC, Intel Xeon).", "rev-vdW-DF2 force constants of an adsorbate by finite differences in our DFT code, 6 runs (144 atoms): 691 to 2,745 s each on 16 vCPUs (AMD EPYC, Intel Xeon)."]}